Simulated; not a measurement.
{"formula": "Ca2MgAg3", "space_group": "P6_3/mmc", "property": "Bader charges", "method": {"name": "r²SCAN, with Bader's analysis of the density", "program": "our DFT code", "known_error": "In our tests on over 100 crystals, our DFT code's and VASP's mean charges of an element differed by 0.01 e in the median, and by about 0.3 e at most, in perchlorates, where our DFT code's match a calculation with all the electrons."}, "notes": ["A Bader charge is not an oxidation state: in a salt it's usually smaller, and in an alloy it also counts how the atoms share the space.", "Our own script averages the atoms' charges, and gives any maximum of the density on a bond between two like atoms of a non-metal or metalloid to those atoms.", "Electrons between the atoms, as in an electride, count as an atom's unless the density has a maximum there."], "values": {"mean_charges_e": {"Ca": 1.32, "Mg": 1.19, "Ag": -1.28}, "mean_basin_volumes_Å3": {"Ca": 15.7, "Mg": 10.2, "Ag": 31.7}}, "structure": {"cell": {"a": 5.914, "c": 9.03}, "sites": [["Ca", "4f", "1/3", "2/3", 0.0596], ["Mg", "2a", 0, 0, 0], ["Ag", "6h", 0.83, 0.66, 0.25]], "relaxed_in": "r²SCAN", "starting_structure": "a calculated one from the Materials Project"}, "ground_state": {"method": "r²SCAN", "program": "our DFT code", "energy_above_hull_meV_per_atom": 26, "magnetic_order": "none"}, "run_times": {"this_property": ["Our DFT code, r²SCAN single point with Bader charges (12 atoms, 486 k-points): 34 s on 4 vCPUs (AMD EPYC)."]}}